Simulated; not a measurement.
{"formula": "VAgAu2", "space_group": "P4/mmm", "property": "magnetic ground state among collinear orders", "method": {"name": "r²SCAN", "program": "dft", "known_error": "On metals of V to Ni other than oxides and halides in our tests, it told rightly whether a magnet has a net moment or is an antiferromagnet in 82 of 96, made strong magnets' net moments 14% too large on average, and gave moments to 13 of 22 that have no magnetic order. Its competing phases and elements may have used any of our builds. Put on one zero, their energies agreed within 0.13 meV per atom in nine of ten, but about one magnetic run in fifty ended in another state."}, "notes": ["The moments are spins alone, and a site's is that within a sphere whose radius is about 0.4 of its atom's shortest bond.", "The values with spin–orbit coupling rest on a further run, with no atom moved and the spins started along c. All the others leave it out.", "Plain r²SCAN's moments in the antiferromagnetic metals that we tested were about right where the measured ones are large, but 1 to 2 μB too high where those are about 2 μB or less. Plain r²SCAN also gives moments, small or large, to many metals that have no magnetic order."], "caution": "Some of these results are doubtful; see the notes after them.", "structure": {"cell": {"a": 2.898, "c": 7.974}, "sites": [["V", "1a", 0, 0, 0], ["Ag", "1b", 0, 0, 0.5], ["Au", "2h", 0.5, 0.5, 0.2362]], "relaxed_in": "r²SCAN", "starting_structure": "a calculated one from the Alexandria database"}, "values": {"magnetic_order": "antiferromagnetic", "kind_of_order_is_decided_in_this_method": true, "net_moment_μB_per_formula_unit": 0.0, "site_moments_μB": {"V": [2.04, -2.04]}, "with_spin_orbit": {"sizes_of_spin_moments_μB": {"V": 2.02}}, "without_it_on_the_same_k_points": {"sizes_of_spin_moments_μB": {"V": 2.04}}, "list_of_orders": [{"order": "the ground state's order (spins opposed in all of the V–V pairs at 2.96 Å and none at 7.69 Å)", "energy_meV_per_magnetic_atom": -147}, {"order": "spins opposed in all of the V–V pairs at 2.96 Å and half at 7.69 Å", "energy_meV_per_magnetic_atom": -145}, {"order": "spins opposed in half of the V–V pairs at 2.96 Å and all at 7.69 Å", "energy_meV_per_magnetic_atom": -139}, {"order": "spins opposed in all of the V–V pairs at 2.96 Å and all at 7.69 Å", "energy_meV_per_magnetic_atom": -137}, {"order": "parallel spins", "energy_meV_per_magnetic_atom": 0}]}, "ground_state": {"method": "r²SCAN", "program": "dft", "energy_above_hull_meV_per_atom": 1}, "notes_on_the_results": {"notes": ["By their coarse meshes of k-points, the list's energies can be several meV off.", "Spins are opposed in all of the V–V pairs at 2.90 Å and in none at 4.10 Å. The spins form alternating (110) layers, 2.0 Å apart.", "This is the lowest state found from 11 collinear starts. The list's distances and energies, per V, are from rougher runs with fewer k-points, on the structure relaxed from parallel spins. With the two compared states relaxed and with the full k-points, this state lies 181 meV per V below parallel spins. The list leaves out further states, from −120 up."]}}